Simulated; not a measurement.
{"material": "amorphous SiO₂/largely crystalline HfO₂ with an oxide layer of 50% Sr and 50% Ti", "family": "dipole layers between amorphous silica and largely crystalline hafnia", "design": {"dopant": "Sr", "codopant": "Ti", "share": 50}, "added_cations_1e14_per_cm2": {"Sr": 3.63, "Ti": 3.63}, "method": "Learned potentials made this structure. NEP89 quenched the two films, and PET-MAD relaxed them, and then, with every mass set to 25 u, melted the middle of the stack at 5000 K, held it at 3200 K for 4.5 ps, cooled it to 1400 K in 9 ps and then to 100 K, and relaxed it. r²SCAN at 500 eV (PAW, Γ point, dipole correction) then relaxed it for up to 12 steps, towards 0.12 eV/Å. Atoms tagged 0 stayed where the potentials put them, and those tagged 2 moved as one body. The undoped stacks' and crystalline oxides' values were calculated beforehand in the DFT code, with the same PAW files. A threshold shift is the vacuum step of a blank, which is the same stack with a layer of HfO₂, less this stack's.", "check_against_measurements": "This method missed its check: for six elements, differences between mean shifts were 0.32 V off, where 0.25 was allowed and predicting no change gives 0.44. That supports a large change's direction, and not its size. The other quantities are unchecked. Measured with Sr alone, in other stacks: the most negative of five caps of unknown dose (Kirsch et al., Applied Physics Letters, 2008), whose shifts were 0.25 to 0.6 V in size (Sivasubramani et al., VLSI Symposium 2007). Measured with Ti alone, in other stacks: about +0.25 V for 1 nm of its oxide (Maeng et al., Applied Physics Letters 96, 082905, 2010).", "limits": "There is no silicon channel, gate metal or fixed charge, and the layer was put at the interface by hand. The potentials have no explicit long-range electrostatics. PET-MAD's energies favour large dipoles more than r²SCAN's do, so it probably exaggerates differences between layers. The slab's free faces can set its gap. The melt's height is fixed by an assumed volume for each oxide, which the added thickness mostly repeats.", "note": "This is one small glass. Its step scatters from glass to glass by 0.6 to 1.2 V, depending on the layer, so only the mean of many is a prediction. A state's shares are as the DFT code divides it among the atoms, and another division would give other shares.", "zero_of_the_shifts": "The blank only adds HfO₂ to HfO₂, which should shift nothing, yet its vacuum step lies 0.26 ± 0.05 V from that of the stack with no layer, for an unknown cause. So the zero of these shifts is unsure by about that much, and those from the blank were mostly more negative than the measured ones.", "threshold_shift_of_all_cells_V": {"mean": -0.597, "standard_error": 0.075, "cells": 128, "mean_from_the_stack_with_no_layer": -0.332}, "r2SCAN": {"vacuum_step_hafnia_less_silica_eV": -1.639, "slab_gap_eV": 3.184, "highest_filled_state_shares": {"O": 0.95, "Si": 0.02, "Hf": 0.01, "Ti": 0.0, "Sr": 0.03}, "lowest_empty_state_shares": {"O": 0.2, "Si": 0.01, "Hf": 0.02, "Ti": 0.76, "Sr": 0.0}, "threshold_shift_V": -0.042, "largest_force_left_eV_per_angstrom": 0.072, "dopants": {"Sr": {"effective_coordination_number": 5.19, "oxygen_bond_angstrom": 2.495, "share_of_its_oxygens_on_Si": 0.61, "share_of_its_oxygens_on_Hf": 0.56}, "Ti": {"effective_coordination_number": 4.59, "oxygen_bond_angstrom": 1.89, "share_of_its_oxygens_on_Si": 0.42, "share_of_its_oxygens_on_Hf": 0.63}}, "Si_O_Si_bridges": 39, "oxygens_on_one_Si": 18, "O_O_bonds": 0}, "structure_from_the_learned_potentials": {"cell_angstrom": [10.5, 10.5, 29.0], "elements": "O O Si O O Si O Si Si O O O Si O O O O O O O O O O Si O O O O O Si Si O Si Si O O O O Si O O O O Si Si O Si Si Si O O Si Si O Si O O O Si O O O Si O Si O O Si O O O Si O O Hf O O O Hf O Hf O O O O O O Hf O O Hf O O O O O Hf O Hf O Hf O Hf O Hf Hf O Hf Hf Hf O Hf O O Hf O O Hf O Hf O Hf O O O O O O O O Hf Hf O Hf O O O O Hf O Hf O O O O O Ti O Sr O O O O Ti O O Sr Ti Sr Ti Sr O O O", "tags": "10111001000001111011110001100110010111100010001010000010110100100001101012122121121112211211112112221122221222212121212211221221111211122221121211111111111111111111", "positions_angstrom": [[6.433, 7.073, 11.128], [4.267, 9.809, 8.798], [10.038, 3.417, 12.384], [10.021, 2.413, 13.636], [8.731, 3.406, 11.435], [1.011, 0.326, 6.751], [6.202, 9.382, 6.878], [3.914, 2.115, 13.134], [4.406, 6.244, 7.22], [1.91, 1.123, 5.649], [3.037, 5.492, 7.61], [6.726, 3.792, 5.19], [10.164, 8.204, 6.638], [1.202, 6.787, 10.013], [8.452, 1.418, 15.587], [4.686, 0.72, 13.242], [9.969, 4.888, 13.091], [7.624, 4.59, 7.608], [2.147, 9.239, 10.388], [9.513, 5.399, 15.656], [0.82, 3.023, 11.458], [2.455, 1.241, 9.984], [8.337, 10.475, 7.868], [10.288, 6.881, 9.18], [7.386, 8.302, 8.917], [2.123, 3.835, 9.418], [4.778, 3.334, 13.777], [5.408, 3.419, 7.472], [9.9, 5.67, 8.174], [2.238, 7.701, 10.885], [5.121, 7.97, 11.618], [10.489, 1.35, 7.456], [3.357, 1.663, 6.176], [2.179, 2.717, 10.618], [8.288, 2.269, 6.537], [8.248, 6.785, 13.845], [3.373, 2.738, 11.73], [8.76, 5.697, 18.883], [7.722, 7.816, 10.423], [9.252, 4.658, 5.686], [2.946, 2.609, 7.457], [0.332, 9.541, 6.025], [3.825, 7.34, 10.82], [2.288, 4.052, 7.786], [7.985, 3.82, 6.218], [8.599, 2.178, 9.172], [7.714, 2.641, 10.46], [4.647, 9.438, 7.257], [2.759, 10.3, 9.328], [0.233, 6.815, 6.003], [1.908, 10.267, 7.975], [6.268, 4.406, 8.461], [8.918, 1.454, 7.775], [4.84, 5.424, 5.854], [8.775, 5.301, 14.192], [10.433, 8.205, 8.252], [1.746, 7.617, 12.452], [6.579, 3.705, 9.884], [7.622, 9.087, 7.532], [9.091, 6.919, 10.292], [4.16, 0.255, 6.404], [5.475, 5.844, 8.428], [9.474, 1.092, 14.397], [4.175, 7.852, 7.01], [10.364, 5.351, 6.642], [8.543, 8.26, 6.479], [1.026, 4.237, 6.784], [9.656, 4.316, 18.93], [4.675, 8.036, 16.014], [4.233, 2.712, 5.26], [2.714, 2.08, 14.303], [5.255, 3.833, 5.875], [4.39, 0.579, 16.089], [6.716, 0.841, 23.75], [1.47, 9.741, 19.537], [6.719, 4.34, 23.759], [1.465, 0.839, 23.75], [5.514, 0.795, 20.165], [2.76, 9.581, 23.381], [0.496, 6.546, 18.151], [6.863, 2.295, 19.7], [9.486, 2.588, 21.99], [7.886, 0.611, 19.228], [1.308, 7.084, 15.178], [3.468, 5.79, 14.224], [9.158, 7.84, 23.802], [6.764, 6.087, 21.798], [4.364, 4.323, 18.366], [0.181, 3.816, 17.773], [6.761, 9.59, 21.792], [4.493, 7.668, 17.987], [0.401, 1.058, 19.978], [2.858, 8.138, 19.277], [10.362, 9.34, 18.348], [6.765, 2.597, 21.796], [0.457, 7.848, 20.238], [0.737, 5.487, 16.427], [1.513, 6.085, 21.798], [2.763, 2.584, 23.384], [6.717, 7.842, 23.751], [6.901, 9.426, 19.596], [5.644, 2.449, 18.101], [8.012, 9.587, 23.376], [4.233, 9.583, 21.99], [0.099, 0.838, 22.276], [8.013, 2.586, 23.38], [5.573, 7.721, 20.062], [8.013, 6.087, 23.383], [2.762, 6.082, 23.385], [0.098, 7.837, 22.277], [3.906, 7.834, 23.808], [4.885, 9.644, 14.655], [3.911, 4.333, 23.81], [8.537, 3.175, 19.072], [5.347, 7.835, 22.28], [4.623, 4.254, 16.296], [4.235, 6.085, 21.997], [2.245, 0.504, 15.578], [1.465, 7.834, 23.753], [0.102, 4.338, 22.28], [5.826, 4.342, 20.033], [6.946, 6.217, 19.717], [9.158, 0.835, 23.801], [9.484, 9.589, 21.985], [5.748, 6.048, 18.066], [3.906, 0.829, 23.803], [1.515, 2.594, 21.797], [1.825, 4.062, 15.692], [0.244, 4.347, 20.169], [2.246, 0.046, 17.57], [4.212, 0.85, 18.296], [5.352, 4.337, 22.284], [2.885, 4.442, 19.901], [1.829, 2.609, 19.713], [2.901, 0.834, 19.889], [4.238, 2.587, 21.997], [1.511, 9.585, 21.794], [9.161, 4.336, 23.804], [5.347, 0.835, 22.278], [6.694, 9.69, 13.951], [1.876, 6.332, 19.619], [1.468, 4.337, 23.758], [5.26, 9.568, 18.276], [9.486, 6.087, 21.994], [5.644, 9.474, 11.37], [2.76, 9.398, 14.546], [3.44, 4.088, 14.95], [4.655, 7.935, 13.216], [6.401, 2.552, 15.48], [3.086, 2.667, 18.098], [3.148, 6.004, 17.941], [0.29, 0.43, 15.195], [7.504, 4.348, 14.391], [9.456, 7.793, 18.804], [8.934, 0.116, 13.227], [8.216, 9.025, 11.388], [9.835, 8.347, 13.212], [2.653, 7.433, 14.089], [9.632, 1.099, 17.655], [7.119, 10.304, 12.241], [5.983, 6.251, 14.692], [8.245, 7.857, 20.317], [7.849, 8.319, 18.05], [7.078, 1.408, 11.293]]}, "structure_after_r2SCAN": {"cell_angstrom": [10.5, 10.5, 29.0], "elements": "O O Si O O Si O Si Si O O O Si O O O O O O O O O O Si O O O O O Si Si O Si Si O O O O Si O O O O Si Si O Si Si Si O O Si Si O Si O O O Si O O O Si O Si O O Si O O O Si O O Hf O O O Hf O Hf O O O O O O Hf O O Hf O O O O O Hf O Hf O Hf O Hf O Hf Hf O Hf Hf Hf O Hf O O Hf O O Hf O Hf O Hf O O O O O O O O Hf Hf O Hf O O O O Hf O Hf O O O O O Ti O Sr O O O O Ti O O Sr Ti Sr Ti Sr O O O", "tags": "10111001000001111011110001100110010111100010001010000010110100100001101012122121121112211211112112221122221222212121212211221221111211122221121211111111111111111111", "positions_angstrom": [[6.521, 7.157, 11.179], [4.267, 9.809, 8.798], [10.091, 3.618, 12.269], [9.891, 2.696, 13.563], [8.823, 3.639, 11.276], [1.011, 0.326, 6.751], [6.202, 9.382, 6.878], [4.002, 2.318, 12.828], [4.406, 6.244, 7.22], [1.91, 1.123, 5.649], [3.037, 5.492, 7.61], [6.726, 3.792, 5.19], [10.164, 8.204, 6.638], [1.239, 6.823, 9.984], [8.411, 1.477, 15.36], [4.649, 0.862, 12.852], [10.135, 5.12, 12.896], [7.624, 4.59, 7.608], [2.139, 9.291, 10.372], [9.802, 5.504, 15.486], [0.872, 3.019, 11.469], [2.453, 1.275, 9.978], [8.337, 10.475, 7.868], [10.288, 6.881, 9.18], [7.386, 8.302, 8.917], [2.005, 3.877, 9.368], [4.954, 3.45, 13.497], [5.408, 3.419, 7.472], [9.9, 5.67, 8.174], [2.325, 7.74, 10.798], [5.206, 8.14, 11.421], [10.489, 1.35, 7.456], [3.357, 1.663, 6.176], [2.173, 2.775, 10.539], [8.288, 2.269, 6.537], [8.584, 7.109, 13.8], [3.489, 2.998, 11.451], [8.806, 5.964, 18.514], [7.802, 7.86, 10.415], [9.252, 4.658, 5.686], [2.946, 2.609, 7.457], [0.332, 9.541, 6.025], [3.929, 7.467, 10.625], [2.288, 4.052, 7.786], [7.985, 3.82, 6.218], [8.599, 2.178, 9.172], [7.777, 2.768, 10.436], [4.647, 9.438, 7.257], [2.766, 10.336, 9.315], [0.233, 6.815, 6.003], [1.908, 10.267, 7.975], [6.268, 4.406, 8.461], [8.918, 1.454, 7.775], [4.84, 5.424, 5.854], [9.014, 5.578, 14.055], [10.433, 8.205, 8.252], [1.946, 7.683, 12.379], [6.579, 3.751, 9.891], [7.622, 9.087, 7.532], [9.107, 6.89, 10.285], [4.16, 0.255, 6.404], [5.475, 5.844, 8.428], [9.484, 1.273, 14.198], [4.175, 7.852, 7.01], [10.364, 5.351, 6.642], [8.543, 8.26, 6.479], [1.026, 4.237, 6.784], [9.765, 4.63, 18.554], [4.482, 8.289, 15.608], [4.233, 2.712, 5.26], [2.774, 2.343, 13.939], [5.255, 3.833, 5.875], [4.441, 0.924, 15.74], [6.797, 1.229, 23.345], [1.53, 10.106, 19.148], [6.8, 4.728, 23.355], [1.546, 1.227, 23.346], [5.593, 1.154, 19.752], [2.842, 9.969, 22.977], [0.526, 6.797, 17.837], [6.962, 2.656, 19.301], [9.568, 2.977, 21.586], [7.941, 0.942, 18.816], [1.494, 7.361, 15.034], [3.704, 6.031, 13.924], [9.239, 8.229, 23.398], [6.846, 6.475, 21.393], [4.462, 4.67, 17.988], [0.441, 4.006, 17.569], [6.842, 9.979, 21.388], [4.479, 8.031, 17.618], [0.466, 1.392, 19.605], [2.905, 8.465, 18.903], [10.381, 9.649, 17.947], [6.846, 2.985, 21.391], [0.524, 8.215, 19.838], [1.061, 5.736, 16.175], [1.594, 6.473, 21.393], [2.844, 2.973, 22.979], [6.798, 8.23, 23.347], [6.958, 9.773, 19.205], [5.744, 2.803, 17.726], [8.094, 9.975, 22.972], [4.314, 9.971, 21.586], [0.18, 1.227, 21.872], [8.095, 2.975, 22.976], [5.625, 8.113, 19.69], [8.094, 6.476, 22.978], [2.843, 6.471, 22.981], [0.179, 8.226, 21.872], [3.988, 8.223, 23.404], [4.915, 9.996, 14.321], [3.992, 4.721, 23.405], [8.666, 3.458, 18.627], [5.428, 8.223, 21.876], [4.822, 4.586, 15.944], [4.317, 6.473, 21.593], [2.298, 0.829, 15.254], [1.546, 8.223, 23.348], [0.183, 4.726, 21.876], [5.934, 4.721, 19.61], [7.025, 6.634, 19.28], [9.239, 1.223, 23.397], [9.566, 9.977, 21.58], [5.74, 6.444, 17.68], [3.987, 1.218, 23.399], [1.597, 2.983, 21.392], [2.074, 4.256, 15.432], [0.308, 4.763, 19.814], [2.313, 0.351, 17.244], [4.295, 1.204, 17.943], [5.433, 4.725, 21.88], [2.966, 4.789, 19.519], [1.876, 2.998, 19.28], [2.962, 1.195, 19.505], [4.319, 2.976, 21.592], [1.592, 9.974, 21.39], [9.242, 4.724, 23.399], [5.428, 1.223, 21.874], [6.778, 9.894, 13.769], [1.926, 6.665, 19.271], [1.55, 4.726, 23.354], [5.33, 9.89, 17.837], [9.567, 6.476, 21.589], [5.848, 9.589, 11.124], [2.764, 9.736, 14.231], [3.646, 4.345, 14.608], [4.71, 8.245, 12.991], [6.576, 2.896, 15.225], [3.206, 3.007, 17.726], [3.128, 6.298, 17.519], [0.337, 0.708, 14.973], [7.666, 4.723, 14.208], [9.532, 8.105, 18.426], [9.086, 0.283, 12.994], [8.405, 9.09, 11.284], [10.176, 8.616, 13.074], [2.91, 7.694, 14.009], [9.736, 1.441, 17.335], [7.31, 10.404, 12.079], [6.236, 6.663, 14.436], [8.343, 8.25, 19.958], [7.797, 8.441, 17.729], [7.168, 1.598, 11.358]]}, "run_times": ["melt and quench of 2 cells with the learned potential PET-MAD, 64 runs (164 atoms): 2,207 to 5,026 s each on 4 vCPUs (AMD EPYC, Intel Xeon).", "r²SCAN relaxation, 128 runs (164 atoms): 118 to 1,129 s each on 16 vCPUs (AMD EPYC, Intel Xeon).", "HSE06 single point, 4 runs (164 atoms): 443 to 894 s each on 16 vCPUs (AMD EPYC, Intel Xeon)."]}